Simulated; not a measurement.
{"formula": "V2Ni9Sn", "space_group": "P4/mmm", "property": "magnetic ground state among collinear orders", "method": {"name": "r²SCAN", "program": "dft", "known_error": "On metals of V to Ni other than oxides and halides in our tests, it told rightly whether a magnet has a net moment or is an antiferromagnet in 82 of 96, made strong magnets' net moments 14% too large on average, and gave moments to 13 of 22 that have no magnetic order. Its competing phases and elements may have used any of our builds. Put on one zero, their energies agreed within 0.13 meV per atom in nine of ten, but about one magnetic run in fifty ended in another state."}, "notes": ["The moments are spins alone, and a site's is that within a sphere whose radius is about 0.4 of its atom's shortest bond.", "A label such as Ni1 counts that element's sites, in the structure's order.", "The values with spin–orbit coupling rest on a further run, with no atom moved and the spins started along c. All the others leave it out.", "The polarisation is averaged over about 0.1 eV.", "Moments that are too large can reverse the polarisation's sign, as they do in iron.", "In our tests r²SCAN made most magnetic metals' net moments too large, a few by over half. A weak moment can be several times too large, and even a large one may not be real."], "caution": "Some of these results are doubtful; see the notes after them.", "structure": {"cell": {"a": 3.58, "c": 10.734}, "sites": [["V", "2g", 0, 0, 0.3362], ["Ni", "1c", 0.5, 0.5, 0], ["Ni", "2e", 0, 0.5, 0.5], ["Ni", "2h", 0.5, 0.5, 0.3404], ["Ni", "4i", 0, 0.5, 0.1819], ["Sn", "1a", 0, 0, 0]], "relaxed_in": "r²SCAN", "starting_structure": "a calculated one from the Alexandria database"}, "values": {"magnetic_order": "ferromagnetic", "kind_of_order_is_decided_in_this_method": false, "net_moment_μB_per_formula_unit": 1.54, "magnetisation_T": 0.13, "site_moments_μB": {"V": 0.6, "Ni1": 0.24, "Ni2": -0.05, "Ni3": -0.07, "Ni4": 0.05}, "spin_polarisation_at_fermi_level_percent": 67, "with_spin_orbit": {"sizes_of_spin_moments_μB": {"V": 0.6, "Ni": {"from": 0.05, "to": 0.26}}, "net_spin_moment_μB_per_formula_unit": 1.56}, "without_it_on_the_same_k_points": {"sizes_of_spin_moments_μB": {"V": 0.61, "Ni": {"from": 0.05, "to": 0.26}}, "net_spin_moment_μB_per_formula_unit": 1.58}, "list_of_orders": [{"order": "parallel spins", "energy_meV_per_magnetic_atom": 0}, {"order": "spins opposed in all of the V–V pairs at 3.52 Å, all at 3.58 Å and none at 7.22 Å (no moment on Ni)", "energy_meV_per_magnetic_atom": 3.4}, {"order": "spins opposed in all of the V–V pairs at 3.52 Å, none at 3.58 Å and none at 7.22 Å", "energy_meV_per_magnetic_atom": 9.1}, {"order": "spins opposed in all of the V–V pairs at 3.52 Å, all at 3.58 Å and all at 7.22 Å (no moment on Ni)", "energy_meV_per_magnetic_atom": 9.5}]}, "ground_state": {"method": "r²SCAN", "program": "dft", "energy_above_hull_meV_per_atom": 34}, "notes_on_the_results": {"notes": ["By their coarse meshes of k-points, the list's energies can be several meV off.", "The magnetic order is undecided, since the lowest states are too close to rank with confidence. One of them has opposed spins and no net moment, and the values are for another.", "This is the lowest state found from 13 collinear starts. The list's distances and energies, per V, are from rougher runs with fewer k-points, on the structure relaxed from parallel spins. With the full k-points, and relaxed only where that promised a gain, the best other state lies 3.1 meV per V higher. The list leaves out further states, from +17.6 up."]}}